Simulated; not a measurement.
{"formula": "K3SnSb3", "space_group": "Cm", "property": "refractive index and optical absorption", "method": {"name": "r²SCAN+rVV10 by independent particles, moved to HSE06's gap, without excitons, local fields, phonons or spin–orbit coupling", "program": "dft"}, "notes": ["If p, d or f levels of Sb form a band edge, spin–orbit coupling mixes them, which can brighten a weak or forbidden transition, though not one that parity forbids.", "Coordinates of k are in the reciprocal axes of the conventional cell."], "caution": "Some of these results are doubtful; see the notes after them.", "structure": {"cell": {"a": 17.636, "b": 4.295, "c": 6.925, "beta": 95.69}, "sites": [["K", "2a", 0, 0, 0], ["K", "2a", 0.287, 0, 0.7401], ["K", "2a", 0.584, 0, 0.495], ["Sn", "2a", 0.2031, 0, 0.2533], ["Sb", "2a", 0.3677, 0, 0.2367], ["Sb", "2a", 0.6639, 0, 0.987], ["Sb", "2a", 0.9188, 0, 0.493]], "relaxed_in": "r²SCAN+rVV10", "starting_structure": "a calculated one from the Materials Project"}, "values": {"refractive_index_at_589_nm": null, "onset_of_direct_absorption_at_1_per_μm_eV": null}, "ground_state": {"method": "r²SCAN+rVV10", "program": "dft", "energy_above_hull_meV_per_atom": 14, "magnetic_order": "none"}, "notes_on_the_results": {"notes": ["The unshifted direct gap is under 0.15 eV. The dipoles grow as one over that gap, and a shift doesn't shrink them, so the absorption near the edge can be far too high. So none of the figures in these notes is given as a value.", "Optical spectrum by independent particles, in the DFT code with r²SCAN+rVV10, without excitons, local fields, phonons or spin–orbit coupling. Every transition is moved up by 0.08 eV, which makes the least direct gap 0.19 eV, as in HSE06. That is also its band gap.", "The transition across r²SCAN+rVV10's least direct gap, at a point near k = (0, 0.03, 0.49), is weak: its Kane energy 2|p|²/m is 0.70 eV, as a mean over polarisations. The first one at that point whose mean Kane energy is 1 eV or more lies 1.30 eV higher.", "Averaged over polarisations, absorption reaches 1 per μm (10⁴ cm⁻¹) at 0.19 eV, which is at the band gap of 0.19 eV, and 10 per μm at 1.74 eV. At 589 nm (2.10 eV) it is 16 per μm.", "The polarisations' onsets lie close together: their spread, from where one reaches 1 per μm to where all do, is 0.01 eV.", "Up to 7 eV, the mean ε₂, smoothed by 0.1 eV, has peaks of 4.2 at 0.3 eV, 15 at 3.1 eV and 11 at 4.6 eV.", "With the ions held, the mean permittivity is 12.78 in the static limit, for a long-wave index of 3.58 and a birefringence of 0.668. At 589 nm the mean refractive index is 3.71 (2.87 at 37° from c, 3.77 at 42° from a and 4.36 along b), with a birefringence of 1.481. That photon's energy lies above the direct gap, so the index there is the real part of a complex one, and can change fast with the wavelength. The mean index rises by 0.0997 from 656 to 486 nm, for an Abbe number of 27.3, which doesn't count, since the crystal absorbs at or near those wavelengths.", "Sunlight (AM1.5G) offers 69.0 mA/cm² above the band gap of 0.19 eV, of which a film 500 nm thick on a mirror, with no reflection at its front, absorbs 59.9. With only the radiative loss of a perfect absorber with that gap, the film's efficiency would be 1.0%.", "The remaining notes are on the crystal's structure and ground state.", "In r²SCAN+rVV10, a gap as narrow as this crystal's is often half the real one, or less."], "on_the_method": {"known_error": "Our tests don't cover a spectrum that fails its checks."}}, "run_times": {"this_property": ["HSE06 single point with band energies, 3 runs (7 atoms, 80 k-points): from 22 s (bands at 5 k-points) to 76 s (bands at 6 k-points) on 16 vCPUs, summing to 2.5 min.", "r²SCAN+rVV10 single point with independent-particle optics (7 atoms, 135 k-points, 88 bands, k·p interpolation between the k-points): 62 s on 4 vCPUs (Intel Xeon).", "r²SCAN+rVV10 single point with independent-particle optics (7 atoms, 135 k-points, 1 k-point for the optics, 11 empty bands): 45 s on 4 vCPUs (Intel Xeon).", "Together these used 47 vCPU-minutes."]}}